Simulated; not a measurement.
{"formula": "Ti3Al", "space_group": "I4/mmm", "property": "electron–phonon coupling and superconductivity", "method": {"name": "An attempt at harmonic phonons and their coupling to the electrons by linear response in r²SCAN, without spin–orbit coupling, and then at the isotropic Eliashberg equations, with an assumed μ* of 0.13, the conventional value (arXiv:cond-mat/9604124), which we take at the phonons' root mean square energy", "program": "dft", "known_error": "In our tests on 39 superconductors it gave 0.3 to 5.5 times the measured transition temperature, and typically 1.3 times, on 20 its λ was typically 1.5 times the value inferred from experiment, and a few metals that hardly superconduct, or don't, got transitions of up to 12 K."}, "notes": ["Spin fluctuations are left out, and if they are strong here they would lower the transition, or remove it."], "caution": "Some of these results are doubtful; see the notes after them.", "values": {"electron_phonon_coupling_lambda": null, "superconducting_temperature_K": null}, "structure": {"cell": {"a": 3.966, "c": 8.544}, "sites": [["Ti", "2a", 0, 0, 0], ["Ti", "4d", 0, 0.5, 0.25], ["Al", "2b", 0, 0, 0.5]], "relaxed_in": "r²SCAN", "starting_structure": "a calculated one from the Open Quantum Materials Database"}, "ground_state": {"method": "r²SCAN", "program": "dft", "energy_above_hull_meV_per_atom": 26, "magnetic_order": "antiferromagnetic"}, "notes_on_the_results": {"notes": ["No value is given. The ground state has moments, which a run in PBEsol didn't keep, and this calculation is of the crystal without them.", "The run's numbers follow all the same. They may be far off.", "The DFT code relaxed the crystal again in r²SCAN, where its volume is 1.0% smaller. Linear response gave its harmonic phonons and their coupling to the electrons, on a mesh that stands for a supercell 12 Å wide. The electrons' smearing of 0.4 eV, with which the phonons were calculated, can hide a weak charge-density wave. For the sums over the Fermi surface, the phonons and their coupling were interpolated onto a much denser mesh.", "Coupling: λ = 0.42, with 0.84 states per eV per atom at r²SCAN's Fermi level. The phonons that couple have a logarithmic mean of 22.1 meV and a root mean square of 24.6 meV, so λ⟨ω²⟩ = 252 meV². That product goes inversely as the mass of the atoms that move, so it weighs light atoms most, and compares the strength of scattering only between crystals of like masses. The highest phonon is 40.8 meV.", "Phonons under 23.4 meV give half of λ. By wavevector, the 43% of the zone that couples most strongly gives half. The three lowest of the 12 branches give 43%. By the atoms that move, Ti gives 0.36 and Al gives 0.06.", "Transition: the isotropic Eliashberg equations give 0.55 K with an assumed repulsion of μ* = 0.13 at the phonons' root mean square energy, 1.2 K with 0.10 and 0.19 K with 0.16. McMillan's formula gives 0.62 K, and Allen and Dynes's 0.63 K.", "The anisotropic equations, which let the gap vary over the Fermi surface as it can in a clean crystal, and follow the density of states away from the Fermi level, give 0.65 K. At a quarter of that temperature, the middle 90% of the states at the Fermi level have gaps of 0.058 to 0.124 meV, a spread of 72% of their mean. With a transition under 1 K, that spread is unsure, and isn't among the values.", "The coupling makes the electrons 1 + λ = 1.42 times as heavy, and with that their heat capacity over the temperature is γ = 11.24 mJ/(mol K²) per formula unit. The bands alone give a plasma energy of E = 3.3 eV and a Fermi speed of v = 0.28 × 10⁶ m/s, in the mean over directions. Without defects, the London penetration depth is then ħc√(1 + λ)/E = 72 nm. Mitrović's fit gives a superconducting gap of Δ = 0.0835 meV for the isotropic transition, and so a coherence length of ħv/(πΔ(1 + λ)) = 501 nm.", "With an eighth of the points on the mesh for the Fermi surface, λ comes out within 1%, and the transition within 0.1 K. The full mesh's density of states is within 3% of the converged one. The phonons' own mesh wasn't refined. The phonons were calculated directly at none of the wavevectors that would double the primitive cell, so an instability there could be missed.", "The remaining notes are on the crystal's structure and ground state.", "The crystal lies 26 meV per atom above another structure of this formula, one from the Materials Project in space group P6_3/mmc.", "DFT often gives a metal weak moments that the real one lacks, so this one's may not be real.", "In its magnetic order, a distortion strains the crystal by up to 0.7% and shifts atoms by up to 0.01 Å, which is averaged out in the structure that is given."]}, "run_times": {"this_property": ["r²SCAN single point (4 atoms, 128 k-points): 3 s on 4 vCPUs (AMD EPYC).", "r²SCAN relaxation (4 atoms, 600 k-points, 5 steps): 9 s on 4 vCPUs (AMD EPYC).", "r²SCAN relaxation (4 atoms, 3,200 k-points, 2 steps): 6 s on 16 vCPUs (AMD EPYC).", "r²SCAN DFPT electron–phonon coupling with its ground state, Boltzmann resistivity and Eliashberg equations (4 atoms, 9×9×9 k-mesh, 3×3×3 q-mesh, 24×24×24 fine k- and q-mesh): 13 min on 16 vCPUs (AMD EPYC).", "Together these used 3.5 vCPU-hours."]}}